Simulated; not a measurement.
{"formula": "HfH2", "space_group": "I4/mmm", "property": "Seebeck coefficient against doping and temperature", "of": {"carriers": "holes"}, "method": {"name": "Boltzmann equation at a constant relaxation time, on HSE06's bands with spin–orbit coupling, as our own script fitted them to its levels and r²SCAN's", "program": "The DFT code and BoltzTraP2 26.3.1", "known_error": "In our tests on five undoped semimetals at 300 K, it had the wrong sign in two, and missed the measured coefficients by 8 to 79 μV/K, while it gave another, Fe₂VAl, a false gap of about 1 eV. In later tests with the DFT code on ScAs and WSi₂, whose bands overlap by over 1 eV, it had the right signs, and missed their small coefficients by up to 7 μV/K. Our only test on a doped crystal whose bands overlap by over 0.1 eV in r²SCAN was Cu₃SbSe₄, which is really a semiconductor, and there it missed measured coefficients by up to 370 μV/K."}, "notes": ["Each mass is that of one parabolic band with as many holes and the same conductivity or Seebeck coefficient. Those are of the holes alone, and count the undoped crystal's own among them.", "The values without an axis are for grains of all orientations side by side.", "While one sign of carrier conducts, the coefficient depends on how the relaxation time changes with energy, and not on its length. The second set of values has scattering in proportion to the density of states, which in doped crystals missed measurements by more, nearly always falling short, and sometimes had the wrong sign. Among undoped semimetals it had the measured sign in CoSi, NbP, NbAs, TaAs and ScAs, but on r²SCAN's bands not in Fe₂VAl.", "Doping only moves the Fermi level in the static crystal's bands, which is crude at 10²¹ per cm³. Phonon drag and polarons are left out, and whether the crystal can be so doped or so heated isn't calculated."], "caution": "Some of these results are doubtful; see the notes after them.", "structure": {"cell": {"a": 3.465, "c": 4.308}, "sites": [["Hf", "2a", 0, 0, 0], ["H", "4d", 0, 0.5, 0.25]], "relaxed_in": "r²SCAN", "starting_structure": "a measured one from the Crystallography Open Database"}, "values": {"net_doping_per_cm3": [1e+18, 1e+19, 1e+20, 1e+21], "seebeck_coefficient_microvolt_per_K": {"300 K": [-5, -5, -5, -4], "600 K": [-10, -10, -10, -9], "900 K": [-17, -17, -17, -13]}, "seebeck_coefficient_with_scattering_by_density_of_states_microvolt_per_K": {"300 K": [-10, -10, -10, -12], "600 K": [-22, -22, -23, -24], "900 K": [-32, -32, -32, -33]}, "seebeck_coefficient_by_axis_microvolt_per_K": {"a": {"300 K": [-5, -5, -5, -4], "600 K": [-10, -10, -10, -8], "900 K": [-16, -16, -16, -11]}, "c": {"300 K": [-5, -5, -5, -5], "600 K": [-11, -11, -11, -10], "900 K": [-18, -18, -18, -16]}}, "conductivity_over_relaxation_time_1e18_per_ohm_m_s": {"300 K": [280, 280, 280, 270], "600 K": [280, 280, 280, 270], "900 K": [290, 290, 290, 270]}, "conductivity_over_relaxation_time_by_axis_1e18_per_ohm_m_s": {"a": {"300 K": [270, 270, 270, 260], "600 K": [270, 270, 270, 260], "900 K": [280, 280, 280, 270]}, "c": {"300 K": [290, 290, 290, 280], "600 K": [290, 290, 290, 280], "900 K": [300, 300, 300, 280]}}, "undoped_seebeck_coefficient_microvolt_per_K": {"300 K": -5, "600 K": -10, "900 K": -17}, "undoped_seebeck_coefficient_with_scattering_by_density_of_states_microvolt_per_K": {"300 K": -10, "600 K": -22, "900 K": -32}, "undoped_seebeck_coefficient_by_axis_microvolt_per_K": {"a": {"300 K": -5, "600 K": -10, "900 K": -16}, "c": {"300 K": -5, "600 K": -11, "900 K": -18}}, "undoped_conductivity_over_relaxation_time_1e18_per_ohm_m_s": {"300 K": 280, "600 K": 280, "900 K": 290}, "undoped_conductivity_over_relaxation_time_by_axis_1e18_per_ohm_m_s": {"a": {"300 K": 270, "600 K": 270, "900 K": 280}, "c": {"300 K": 290, "600 K": 290, "900 K": 300}}, "undoped_carriers_of_each_sign_per_cm3": {"300 K": 1.3e+21, "600 K": 1.4e+21, "900 K": 1.5e+21}, "fermi_level_below_the_valence_band_top_eV": {"300 K": [0.44, 0.45, 0.45, 0.51], "600 K": [0.44, 0.44, 0.45, 0.51], "900 K": [0.44, 0.44, 0.44, 0.5]}, "conductivity_mass_in_electron_masses": {"300 K": [0.37, 0.37, 0.38, 0.43], "600 K": [0.4, 0.4, 0.4, 0.45], "900 K": [0.44, 0.44, 0.44, 0.49]}, "seebeck_mass_in_electron_masses": {"300 K": [1.3, 1.3, 1.3, 1.2], "600 K": [1.3, 1.3, 1.3, 1.3], "900 K": [1.3, 1.3, 1.3, 1.3]}, "overlap_of_these_bands_eV": 0.86}, "ground_state": {"method": "r²SCAN", "program": "dft", "energy_above_hull_meV_per_atom": 0, "magnetic_order": "none"}, "notes_on_the_results": {"notes": ["The bands are r²SCAN's, corrected by a fit to HSE06's own levels at 88 k-points. Near the edges the fit misses a point that is left out of it by about 6 meV, on average.", "The bands have an overlap of 0.86 eV, against an overlap of 0.85 eV in r²SCAN with spin–orbit coupling. A narrow gap or an overlap can change much with the method, and these results with it.", "Within 0.3 eV of their top, the valence bands have maxima at a point near k = (0, 0, 0.49) (2 valleys) and at a point near k = (0.17, 0.17, 0) (4 valleys, 0.20 eV lower). Here k is in the reciprocal axes of the conventional cell. Valleys with a barrier of under 15 meV between them count as one.", "BoltzTraP2 interpolated the bands from 686 k-points that symmetry leaves distinct, and misses further points in and around the overlap by about 1 meV.", "If the real crystal has a gap, even HSE06 may leave it too narrow or closed, since the structure was relaxed without one, which can move the bonds that set it.", "The undoped crystal's own electrons and holes change the coefficient by 10 μV/K or more up to 10²¹ per cm³ at 300 K, up to 10²¹ at 600 K and up to 10²¹ at 900 K, and the second set's often at heavier doping and lower temperature too. Those values, of which some even have their sign reversed, hang on the overlap, and on giving electrons and holes the same relaxation time.", "The undoped values hang on the overlap, and the coefficient above all on the assumption that electrons and holes have the same relaxation time.", "No doping that was calculated gives the coefficient the carriers' own sign, so they have no power factor."]}, "run_times": {"this_property": ["r²SCAN+SOC single point with band energies, 6 runs (3 atoms, 2,000 k-points): from 8 s (bands at 27 k-points) to 19 s (bands at 289 k-points) on 4 vCPUs (Intel Xeon), summing to 74 s.", "Gaussian-process model of a hybrid's correction to the bands, 3 runs: 1 to 2 s each on 4 vCPUs (AMD EPYC), summing to 4 s.", "HSE06+SOC single point with band energies, 2 runs (3 atoms, 7×7×7 k-mesh, light settings): 13 s (bands at 28 k-points) and 15 s (bands at 20 k-points) on 16 vCPUs (AMD EPYC).", "BoltzTraP2, band interpolation and Boltzmann transport (3 atoms, 3 bands, 686 irreducible k-points): 15 s on 4 vCPUs (AMD EPYC).", "BoltzTraP2, band interpolation and search for valleys (3 atoms, 3 bands, 686 irreducible k-points): 13 s on 4 vCPUs (AMD EPYC).", "Together these used 15 vCPU-minutes."]}}